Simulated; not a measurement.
{"formula": "WMo3Te4S4", "space_group": "P-6m2", "property": "lattice thermal conductivity", "of": {"temperature_K": 600}, "method": {"name": "the phonons' Boltzmann equation with three-phonon, four-phonon and isotope scattering but none by electrons, and wave-like tunnelling between branches, on forces from r²SCAN+rVV10", "program": "The DFT code, phono3py 4.13 and FourPhonon 1.3, with our own scripts for the force constants", "known_error": "In our test of r²SCAN+rVV10 near 300 K on 14 crystals of layers or chains, and none of molecules, it was typically a factor of 1.4 from the measured value, and mostly too high. None of those was a metal or a magnet, or held hydrogen."}, "notes": ["W and Mo are ordered here on sites with like surroundings, over which a real sample may mix them at random. The conductivity is the ordered model's. Scattering by disorder is left out, so the disordered alloy's may be several times lower, above all where it mixes unlike masses.", "The conductivity is a mean over directions, for the perfect lattice as it is at 0 K, whether or not that survives to this temperature.", "The force constants were fitted to the forces in 90 randomly displaced supercells, without the long-range forces of Born charges, which need a gap.", "Across weak bonds the value is the least sure: in three layered crystals, other random supercells moved it by 11 to 24%, and the ratio of the best direction to the worst by up to 37%.", "The strongest bonds set the cubic forces' share, which says little of a loosely held atom.", "The carriers' medians are weighted by the heat that each mode carries, and that of the free path needn't be the product of the other two. These medians follow whichever modes still carry the heat, so more scattering can raise them.", "The carriers' speed along a direction is only its part that way, and the figures that name no direction are of the mean.", "Branches are counted from the lowest at each wavevector.", "The phonons' mesh has 675 wavevectors, and a listed mode's share of the heat is that of all its equivalent wavevectors together. The modes nearest Γ also stand for the longer waves that the mesh misses, so their shares, and those of the lowest frequencies, depend on the mesh.", "The grains' walls are taken to scatter every phonon. The values by axis within one grain include tunnelling.", "An element's sites are numbered in the order in which the structure lists them.", "The heat capacity and the diffusivity too are the vibrations' alone.", "The supercells' electrons are smeared by 0.2 eV, which weakens any anomaly that comes from the Fermi surface.", "Wavevectors q are in the reciprocal axes of the conventional cell.", "The values leave out spin–orbit coupling."], "caution": "Some of these results are doubtful; see the notes after them.", "structure": {"cell": {"a": 3.338, "c": 26.747}, "sites": [["W", "1a", 0, 0, 0], ["Mo", "1b", 0, 0, 0.5], ["Mo", "2h", "1/3", "2/3", 0.2507], ["Te", "2g", 0, 0, 0.1806], ["Te", "2g", 0, 0, 0.3208], ["S", "2h", "1/3", "2/3", 0.0564], ["S", "2h", "1/3", "2/3", 0.4437]], "relaxed_in": "r²SCAN+rVV10", "starting_structure": "a calculated one from the Alexandria database"}, "values": {"conductivity_W_per_m_K": 17, "conductivity_by_axis_W_per_m_K": {"a": 25, "b": 25, "c": 0.46}, "isotopically_pure_conductivity_W_per_m_K": 18, "conductivity_in_100_nm_grains_W_per_m_K": 9.8, "conductivity_by_axis_within_one_100_nm_grain_W_per_m_K": {"a": 14, "b": 14, "c": 0.21}, "frequency_below_which_heat_is_carried_in_100_nm_grains_cm-1": {"50%": 90, "90%": 144}, "percent_of_heat_by_the_lowest_three_branches_in_100_nm_grains": 18, "lattice_thermal_diffusivity_mm2_per_s": 9.0, "isochoric_heat_capacity_MJ_per_m3_K": 1.87, "heat_carriers": {"median_free_path_nm": 81, "median_speed_km_per_s": 2.7, "median_lifetime_ps": 20, "percent_of_heat_capacity_that_carries_half_the_heat": 3.9}, "heat_carriers_along_the_best_direction": {"median_speed_km_per_s": 2.3, "median_lifetime_ps": 20, "percent_of_heat_capacity_that_carries_half_the_heat": 2.4}, "heat_carriers_along_the_worst_direction": {"median_speed_km_per_s": 1.5, "median_lifetime_ps": 49, "percent_of_heat_capacity_that_carries_half_the_heat": 0.03}, "frequency_below_which_heat_is_carried_cm-1": {"50%": 83, "90%": 134}, "percent_of_heat_by_frequency_cm-1": {"0 to 40": 16, "40 to 60": 13, "60 to 80": 18, "80 to 100": 16, "100 to 120": 17, "120 to 140": 10, "140 to 160": 5, "over 160": 3}, "percent_of_heat_by_branch": {"1": 6, "2": 5, "3": 7, "4": 5, "5": 7, "6": 8, "7 to 36": 63}, "modes_that_carry_the_most_heat": [{"branch": 8, "at": "q = (1/15, 0, 1/3)", "equivalent_wavevectors": 12, "frequency_cm-1": 37, "speed_km_per_s": 3.8, "lifetime_ps": 54, "percent_of_heat": 2.7}, {"branch": 8, "at": "q = (1/15, 0, 0)", "equivalent_wavevectors": 6, "frequency_cm-1": 37, "speed_km_per_s": 4.5, "lifetime_ps": 60, "percent_of_heat": 2.4}, {"branch": 11, "at": "q = (2/15, 1/15, 1/3)", "equivalent_wavevectors": 24, "frequency_cm-1": 93, "speed_km_per_s": 3.6, "lifetime_ps": 34, "percent_of_heat": 2.2}, {"branch": 12, "at": "q = (2/15, 1/15, 1/3)", "equivalent_wavevectors": 24, "frequency_cm-1": 113, "speed_km_per_s": 4.5, "lifetime_ps": 14, "percent_of_heat": 1.4}, {"branch": 11, "at": "q = (1/5, 1/15, 1/3)", "equivalent_wavevectors": 24, "frequency_cm-1": 117, "speed_km_per_s": 2.7, "lifetime_ps": 28, "percent_of_heat": 1.2}, {"branch": 8, "at": "q = (4/15, 2/15, 1/3)", "equivalent_wavevectors": 24, "frequency_cm-1": 114, "speed_km_per_s": 1.9, "lifetime_ps": 72, "percent_of_heat": 1.2}, {"branch": 3, "at": "q = (1/15, 0, 1/3)", "equivalent_wavevectors": 12, "frequency_cm-1": 24, "speed_km_per_s": 2.8, "lifetime_ps": 49, "percent_of_heat": 1.2}, {"branch": 11, "at": "q = (1/15, 1/15, 1/3)", "equivalent_wavevectors": 12, "frequency_cm-1": 66, "speed_km_per_s": 4.0, "lifetime_ps": 23, "percent_of_heat": 1.1}], "heat_capacity_weighted_anharmonic_linewidth_percent_of_frequency": 0.77, "cubic_forces_at_classical_thermal_displacements_percent_of_harmonic": 19, "four_phonon_percent_of_heat_carrying_phonons_scattering": 8, "tunnelling_percent_of_conductivity": 0}, "ground_state": {"method": "r²SCAN+rVV10", "program": "dft", "energy_above_hull_meV_per_atom": 87, "magnetic_order": "none"}, "notes_on_the_results": {"notes": ["In r²SCAN+rVV10 the crystal has no gap, or one of under 0.1 eV. Heat that electrons carry, which is most of a good metal's, is left out, and so is their scattering of phonons. In our test, InAs, InSb and black phosphorus, whose calculated gaps are under 0.1 eV, came within 13% of their measured conductivities. Cu, TiC and θ-TaN came within 15% of the lattice's part in published calculations that have that scattering, but W was 4 times as high. Al was about 2 to 3.5 times as high as published even without it. TiN, HfN, TaC and NbC, which were checked for their high values, were 4 to 9 times as high as published lattice parts.", "The conductivity would be 14% higher without four-phonon scattering, and 20% lower in the relaxation-time approximation.", "Our own correction for the longest sound waves, which phono3py's mesh samples poorly, gives 4% of the conductivity.", "By the fitted force constants, the lowest optical mode at Γ is 16 cm⁻¹, moving the atoms mostly perpendicular to c, with 73% of its kinetic energy on Te (36% on Te1 and 36% on Te2) and 27% on Mo (27% on Mo2); and the lowest mode of the waves that double the cell, at A, is 9 cm⁻¹, moving the atoms mostly perpendicular to c, with 45% of its kinetic energy on Te (23% on Te1 and 22% on Te2), 28% on W and 17% on Mo (17% on Mo2). Under 40 cm⁻¹ the fit can be off by tens of cm⁻¹, and can hide a weak instability. A mode can be low because its atoms are heavy, so these shares needn't show which atom is held most loosely.", "In its harmonic spectrum, by frozen waves, a mode at Γ or on the zone's boundary is too soft, beside the calculation's noise, to be sure of its frequency or that it's real.", "The remaining notes are on the crystal's structure and ground state.", "The ground state's bands, in r²SCAN+rVV10, touch or overlap only slightly, and that functional can close a real gap.", "Spin–orbit coupling takes the ground state's density of states at the Fermi level from 0.10 to 0.12 per eV per atom."]}, "run_times": {"this_property": ["Drawing of randomly displaced supercells: 1 s on 4 vCPUs (AMD EPYC).", "r²SCAN+rVV10 single point, 94 runs: from 11 s (36 atoms, 24 k-points) to 86 s (60 atoms, 48 k-points) on 16 vCPUs, summing to 47 min.", "phono3py and FourPhonon, phonon Boltzmann transport with three-phonon scattering and randomly sampled four-phonon processes, after a fit of force constants to given forces (12 atoms, 675 three-phonon q-points): 3.6 min on 16 vCPUs (AMD EPYC).", "Together these used 14 vCPU-hours."]}}